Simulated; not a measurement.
{"formula": "C10H8N2", "space_group": "P2_1/c", "property": "electric field gradients and quadrupole couplings", "method": {"name": "r²SCAN+rVV10", "program": "dft", "known_error": "In our tests on 74 crystals, 83 quadrupole couplings of various elements lay typically 10% from the measured ones, and within 25% four times in five, though small ones can be far off."}, "notes": ["The gradients are for atoms at rest. Vzz is the tensor's principal value of largest size. A coupling is the size of eQVzz/h, for the isotope's tabulated quadrupole moment Q (Stone, IAEA, INDC(NDS)-0833, 2021). A site's number counts its element's sites in the structure's order.", "Our tests had no ²H, and no ¹⁴N in a molecule. Where water or a CH₃, NH₃ or NH₄ group turns, a measured coupling is an average, and can be far smaller.", "The remaining notes are on the crystal's structure and ground state.", "In a crystal of molecules, the gap in r²SCAN+rVV10 was typically 35 to 45% narrower than by G₀W₀ in our tests."], "values": {"sites": {"C1": {"Vzz_1e21_V_per_m2": 2.73, "asymmetry": 0.25}, "C2": {"Vzz_1e21_V_per_m2": 1.0, "asymmetry": 0.41}, "C3": {"Vzz_1e21_V_per_m2": 2.67, "asymmetry": 0.26}, "C4": {"Vzz_1e21_V_per_m2": -3.04, "asymmetry": 0.77}, "C5": {"Vzz_1e21_V_per_m2": -7.43, "asymmetry": 0.08}, "H1": {"Vzz_1e21_V_per_m2": 2.8, "asymmetry": 0.03, "isotope": "2H", "quadrupole_coupling_size_MHz": 0.194, "highest_NQR_line_MHz": 0.147}, "H2": {"Vzz_1e21_V_per_m2": 2.79, "asymmetry": 0.04, "isotope": "2H", "quadrupole_coupling_size_MHz": 0.193, "highest_NQR_line_MHz": 0.146}, "H3": {"Vzz_1e21_V_per_m2": 2.75, "asymmetry": 0.08, "isotope": "2H", "quadrupole_coupling_size_MHz": 0.19, "highest_NQR_line_MHz": 0.146}, "H4": {"Vzz_1e21_V_per_m2": 2.79, "asymmetry": 0.03, "isotope": "2H", "quadrupole_coupling_size_MHz": 0.193, "highest_NQR_line_MHz": 0.146}, "N": {"Vzz_1e21_V_per_m2": -0.93, "asymmetry": 0.57, "Vzz_axis": "at 82° to its shortest bond (to C)", "isotope": "14N", "quadrupole_coupling_size_MHz": 0.458, "highest_NQR_line_MHz": 0.409}}}, "structure": {"cell": {"a": 3.834, "b": 9.19, "c": 11.444, "beta": 92.13}, "sites": [["C", "4e", 0.0138, 0.1488, 0.4646], ["C", "4e", 0.03, 0.1964, 0.9257], ["C", "4e", 0.1314, 0.6098, 0.9306], ["C", "4e", 0.1441, 0.0356, 0.3965], ["C", "4e", 0.4167, 0.104, 0.2043], ["H", "4e", 0.0864, 0.6836, 0.6623], ["H", "4e", 0.1061, 0.6259, 0.5146], ["H", "4e", 0.2411, 0.6933, 0.8761], ["H", "4e", 0.2998, 0.1586, 0.9224], ["N", "4e", 0.2928, 0.0701, 0.2923]], "relaxed_in": "r²SCAN+rVV10", "starting_structure": "a measured one from the Crystallography Open Database"}, "ground_state": {"method": "r²SCAN+rVV10", "program": "dft", "energy_above_hull_meV_per_atom": 323, "magnetic_order": "none"}, "notes_on_the_results": {"notes": ["By Löwdin's projections, N's p orbital along the axis of Vzz holds 1.33 electrons, and the two across it 1.27 each on average. These counts move charge from anions to cations, so they compare only between sites with like neighbours, and to about 0.03 electron. In our tests an imbalance of under 0.2 electron followed the gradient poorly.", "The remaining notes are on the crystal's structure and ground state.", "Its volume ends 6% smaller than in the measured structure from which it began. The calculation leaves out thermal and zero-point expansion."]}, "run_times": {"this_property": ["r²SCAN+rVV10 single point with electric field gradients (40 atoms, 96 k-points): 19 s on 16 vCPUs (Intel Xeon).", "r²SCAN+rVV10 single point (40 atoms, 96 k-points): 27 s on 16 vCPUs (Intel Xeon).", "Together these used 12 vCPU-minutes."]}}